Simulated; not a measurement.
{"reaction": "Cr(CO)5(N2) → Cr(CO)5 + N2", "what": "Loss of N2 from pentacarbonyl(dinitrogen)chromium as a neutral molecule, in the gas", "ligands": {"CO": "carbonyl", "N2": "dinitrogen"}, "about": "Each species is calculated as one uncharged molecule in vacuum, in its lowest form found, whatever its form in a real solid, liquid or vapour. Molecules are chosen to fill series, and some have never been made.", "series": ["Loss of N2 from M(CO)5(N2) as a neutral molecule, in the gas", "Loss of L from Cr(CO)5L as a neutral molecule, in the gas"], "method": {"program": "The DFT code, in Gaussian basis sets, with all electrons and scalar relativity (X2C).", "structures": "Shapes, conformers and spins were searched with the learned potential OrbMol-v2. The lowest few of each spin were then relaxed in PBE0-D3(BJ), which also gave the harmonic vibrations. That used x2c-TZVPPall on C and H, and the energies' basis on other atoms.", "energies": "Single points on those structures, each with a search for lower electronic states, in x2c-TZVPPall (quadruple zeta from K on) with added diffuse functions, and with no counterpoise correction. Open shells are unrestricted, and so is a singlet where that lowers it. Each species has the spin that is lowest in ωB97M-V, which is the main method. ωB97M(2) is a double hybrid. Its second-order term can fail badly for a partly filled d shell, above all in the first row.", "CCSD(T)": "On restricted Hartree–Fock orbitals, in x2c-TZVPPall, plus MP2's change on going to x2c-QZVPPall with added diffuse functions. Hf to Hg instead have cc-pwCVTZ-PP and cc-pwCVQZ-PP, with core potentials. The valence is correlated, with any shells just under it, and the rest is frozen. It isn't extrapolated to a complete basis.", "thermal_terms": "An ideal gas at 1 bar, of rigid rotors with PBE0-D3(BJ)'s unscaled harmonic vibrations. The entropy of modes under about 100 cm⁻¹ is damped by Grimme's formula. Only one conformer counts, so entropies and free energies of floppy molecules are rough. All the methods share these terms, and the spin–orbit shift.", "charges_and_bond_orders": "Intrinsic charges and spin populations come from the DFT code's own form of intrinsic atomic orbitals, and bond orders are Wiberg–Mayer indices in similar orbitals.", "spin_orbit_coupling": "Only degenerate radicals' first-order lowering is counted, from their PBE0 orbitals, or for a free atom from the DFT code's built-in PBE atom."}, "check_against_measurements": "On 25 measured binding enthalpies of neutral ligands (mostly CO on transition metals, and amines and ethers on group 13), ωB97M-V is off by a mean of 13 kJ/mol (12%), and misses the marks that were set beforehand. Its changes between like molecules are 52% off, and 23 of the 27 clear ones have the right sign. The other methods' mean errors are PBE0-D3(BJ) 14% (a miss), r²SCAN-D4 17% (a miss), ωB97M(2) 27% (a miss), CCSD(T) 9.9% on 18. CCSD(T)'s leaves out 2 cases with a free Cu atom or opposed spins, withheld by a rule made after this check showed that such values can be far off.", "check_of_the_search": "Of 139 random reactions that were searched again, with 2.5 times the effort and other random starts, 0 of 263 species and 2 of 32 saddles came out over 4 kJ/mol lower. The largest fall in a barrier was 41 kJ/mol (13%). The reaction enthalpies moved by a mean of 0.1 kJ/mol (0.04%). That leaves out 1 whose repeat hadn't ended.", "products_less_reactants": {"enthalpy_at_298_K_kJ_per_mol": {"ωB97M-V": 78.9, "PBE0-D3(BJ)": 93.9, "r²SCAN-D4": 100.2, "ωB97M(2)": 100.4, "CCSD(T)": 91.9}, "agreement": "The 5 values agree on its sign. They span 21 kJ/mol, or 27% of ωB97M-V's.", "its_parts_kJ_per_mol": {"ωB97M-V electronic energy": 85.1, "spin–orbit shift": 0.0, "PBE0-D3(BJ) zero-point energy": -8.7, "heating to 298 K": 2.5}, "PBE0-D3(BJ)_entropy_at_298_K_J_per_mol_K": 149, "ωB97M-V_Gibbs_energy_at_1_bar_kJ_per_mol": {"298 K": 35, "500 K": 4, "700 K": -27}, "D3(BJ)_dispersion's_part_of_PBE0's_value_kJ_per_mol": 10.9}, "the_broken_bond_in_PBE0-D3(BJ)": {"ligand": "N2", "distances_Å": {"Cr–N": 1.973}, "bond_order": 0.44, "relaxed_force_constant_N_per_m": 149, "ligand's_intrinsic_charge_e": 0.0, "ligand's_Bader_charge_e": -0.15, "electronic_energy_to_part_the_unrelaxed_fragments_kJ_per_mol": 103, "their_relaxation_afterwards_kJ_per_mol": {"the rest": -2, "the ligand": -1}}, "ceilings_on_the_rate": {"method": "A rough ceiling, as no path was searched: the equilibrium constant, times the rate at which the two products would rejoin if every collision of hard spheres 5 Å across did so, and at most kT/h. A barrier to rejoining, a change of spin or the need to line up makes the real rate lower, perhaps by powers of ten. It's the forward rate alone, in the high-pressure limit, so a small molecule at a reactor's pressure can be far slower, and a surface far faster. The rates aren't checked against measurements, and an error of 10 kJ/mol changes one 8-fold at 300 °C. The methods share their entropies, whose error can be tenfold too, and isn't in the spread.", "200 °C": {"log10_of_the_rate_per_s": {"ωB97M-V": 9.0, "PBE0-D3(BJ)": 7.4, "r²SCAN-D4": 6.7, "ωB97M(2)": 6.7, "CCSD(T)": 7.6}, "spread_across_methods_in_powers_of_ten": 2.4, "in_ωB97M-V": {"set_by": "the products' parting", "ΔH_kJ_per_mol": 78, "log10_of_the_prefactor_of_exp(−ΔH/RT)_per_s": 17.6}}, "300 °C": {"log10_of_the_rate_per_s": {"ωB97M-V": 10.5, "PBE0-D3(BJ)": 9.2, "r²SCAN-D4": 8.6, "ωB97M(2)": 8.6, "CCSD(T)": 9.3}, "spread_across_methods_in_powers_of_ten": 2.0, "in_ωB97M-V": {"set_by": "the products' parting", "ΔH_kJ_per_mol": 77, "log10_of_the_prefactor_of_exp(−ΔH/RT)_per_s": 17.5}}, "400 °C": {"log10_of_the_rate_per_s": {"ωB97M-V": 11.6, "PBE0-D3(BJ)": 10.4, "r²SCAN-D4": 9.9, "ωB97M(2)": 9.9, "CCSD(T)": 10.6}, "spread_across_methods_in_powers_of_ten": 1.7, "in_ωB97M-V": {"set_by": "the products' parting", "ΔH_kJ_per_mol": 76, "log10_of_the_prefactor_of_exp(−ΔH/RT)_per_s": 17.4}}}, "species": [{"species": "Cr(CO)5(N2)", "name": "pentacarbonyl(dinitrogen)chromium", "formula": "C5CrN2O5", "spin": "singlet", "spins_tried": ["singlet", "triplet", "quintet"], "starts_relaxed": {"by the learned potential": 26, "by DFT, until clearly higher": 3}, "in_PBE0-D3(BJ)": {"bonds_to_the_centre": [{"ligand": "CO", "count": 1, "distances_Å": {"Cr–C": 1.859}, "bond_order": 0.87, "relaxed_force_constant_N_per_m": 269, "ligand's_intrinsic_charge_e": -0.07}, {"ligand": "CO", "count": 4, "distances_Å": {"Cr–C": 1.895}, "bond_order": 0.77, "relaxed_force_constant_N_per_m": 230, "ligand's_intrinsic_charge_e": -0.06}, {"ligand": "N2", "count": 1, "distances_Å": {"Cr–N": 1.973}, "bond_order": 0.44, "relaxed_force_constant_N_per_m": 149, "ligand's_intrinsic_charge_e": 0.0}], "angles_degrees": {"C–Cr–C": [89, 90, 178], "C–Cr–N": [91, 180]}, "centre's_charge_e": {"intrinsic": 0.33, "Bader": 1.19}, "dipole_moment_D": 1.18, "highest_filled_level_eV": -7.15, "orbital_gap_eV": 5.4, "zero_point_energy_kJ_per_mol": 136.0, "entropy_at_298_K_J_per_mol_K": 473, "strongest_harmonic_infrared_bands_[cm⁻¹,km/mol]": [[464, 49], [706, 499], [2092, 4812], [2189, 195], [2374, 254]], "atoms_Å": "Cr 0.000 0.000 0.000; C 0.127 1.100 -1.494; O 0.204 1.774 -2.410; C -1.489 -0.852 -0.804; O -2.379 -1.337 -1.320; C -1.157 1.275 0.791; O -1.848 2.065 1.230; C 1.163 -1.227 -0.855; O 1.862 -1.937 -1.402; C 1.495 0.900 0.739; O 2.393 1.464 1.147; N -0.135 -1.167 1.585; N -0.209 -1.817 2.467"}}, {"species": "Cr(CO)5", "name": "pentacarbonylchromium", "formula": "C5CrO5", "spin": "singlet", "spins_tried": ["singlet", "triplet", "quintet"], "starts_relaxed": {"by the learned potential": 40, "by DFT, until clearly higher": 3}, "in_PBE0-D3(BJ)": {"bonds_to_the_centre": [{"ligand": "CO", "count": 4, "distances_Å": {"Cr–C": 1.893}, "bond_order": 0.79, "relaxed_force_constant_N_per_m": 225, "ligand's_intrinsic_charge_e": -0.07}, {"ligand": "CO", "count": 1, "distances_Å": {"Cr–C": 1.82}, "bond_order": 1.06, "relaxed_force_constant_N_per_m": 303, "ligand's_intrinsic_charge_e": -0.09}], "angles_degrees": {"C–Cr–C": [90, 179]}, "centre's_charge_e": {"intrinsic": 0.38, "Bader": 1.15}, "dipole_moment_D": 2.3, "highest_filled_level_eV": -7.08, "orbital_gap_eV": 3.7, "zero_point_energy_kJ_per_mol": 112.5, "entropy_at_298_K_J_per_mol_K": 430, "strongest_harmonic_infrared_bands_[cm⁻¹,km/mol]": [[463, 109], [682, 174], [701, 89], [2059, 860], [2081, 4323]], "atoms_Å": "Cr 0.000 0.000 0.000; C 1.654 0.601 -0.699; O 2.616 0.977 -1.177; C -0.803 0.420 -1.579; O -1.307 0.685 -2.572; C -1.668 -0.594 0.671; O -2.698 -0.934 1.015; C -0.367 1.746 0.633; O -0.617 2.809 0.955; C 0.353 -1.739 -0.661; O 0.535 -2.766 -1.116"}}, {"species": "N2", "name": "nitrogen", "formula": "N2", "smiles": "N#N", "spin": "singlet"}], "run_times": ["search over shapes, conformers and spins, with the learned potential OrbMol-v2, 3 runs (2 to 13 atoms): 12 to 100 s each on 4 vCPUs (AMD EPYC, Intel Xeon).", "PBE0-D3(BJ) relaxations and vibrations, in the DFT code, 2 runs (11 to 13 atoms): 739 to 1,624 s each on 8 vCPUs (AMD EPYC).", "single points in four functionals, with PBE0's charges and bond orders, in the DFT code, 2 runs (11 to 13 atoms): 227 to 358 s each on 8 vCPUs (AMD EPYC).", "PBE0-D3(BJ) relaxations and vibrations, in the DFT code (2 atoms): 4 s on 4 vCPUs (AMD EPYC).", "single points in four functionals, with PBE0's charges and bond orders, in the DFT code (2 atoms): 9 s on 4 vCPUs (AMD EPYC).", "CCSD(T) in a triple-zeta basis, and MP2 in a quadruple-zeta one, in the DFT code, 2 runs (11 to 13 atoms): 528 to 1,378 s each on 16 vCPUs (AMD EPYC).", "CCSD(T) in a triple-zeta basis, and MP2 in a quadruple-zeta one, in the DFT code (2 atoms): 3 s on 4 vCPUs (AMD EPYC).", "PBE0-D3(BJ) single points of the two unrelaxed fragments, in the DFT code (11 atoms): 50 s on 4 vCPUs (AMD EPYC)."]}